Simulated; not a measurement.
{"formula": "Ba2Co3N2", "space_group": "Cmce", "property": "relaxed structure and formation energy", "method": {"name": "r²SCAN", "program": "dft", "known_error": "On compounds other than oxides and halides in our tests, it missed measured formation enthalpies by 0.06 eV per atom and volumes by 1.6% on average. Its competing phases and elements may have used any of our builds. Put on one zero, their energies agreed within 0.13 meV per atom in nine of ten, but about one magnetic run in fifty ended in another state."}, "notes": ["A learned potential took the relaxation's first steps, and DFT finished it. No distortion of lower symmetry was looked for, except any that an order of spins or orbitals brings, so the crystal may be unstable against one.", "The hull is built from a list of measured and predicted phases of these elements, in the same method. Most of those were relaxed by a learned potential and then loosely by DFT, which in a few left the potential's cell as it was.", "In our tests the cohesive energies of 22 transition metals missed by 0.4 eV per atom on average, and a compound carries its elements' errors in proportion.", "A label such as Co1 counts that element's sites, in the structure's order.", "The formation energy is relative to bcc Ba, ferromagnetic fcc Co (lower in r²SCAN than its usual form) and N₂ molecules.", "Our list of phases has no other structure of this formula, so none was compared.", "Its gap is called direct or indirect in the zone of the magnetic cell, which is twice as large as the crystal's primitive cell and folds its bands.", "r²SCAN can choose the wrong magnetic order, or give one to a crystal that really has none.", "r²SCAN puts the magnetic metals Cr, Fe and Co too low in energy beside many of their compounds, so this crystal's energy above the hull may be too high."], "caution": "Some of these results are doubtful; see the notes after them.", "values": {"formation_energy_eV_per_atom": -0.385, "energy_above_hull_meV_per_atom": 89, "cohesive_energy_eV_per_atom": 4.36, "band_gap_eV": 0.16, "gap_is_direct": false, "least_direct_gap_eV": 0.26, "density_g_per_cm3": 5.8, "volume_Å3_per_atom": 19.62, "magnetic_order": "antiferromagnetic", "kind_of_order_is_decided_in_this_method": true, "net_moment_μB_per_formula_unit": 0.0, "dimensions_of_bonding": 3, "is_polar": false, "nearest_neighbours_Å": {"Co–N": 1.79, "Ba–N": 2.79}, "neighbours": {"Ba": "3 N (1 at 2.79, 1 at 2.82 and 1 at 2.94 Å) and 8 Co at 3.24 to 3.52 Å", "Co1": "2 N at 1.87 Å (180° apart), 4 Co at 2.65 Å and 4 Ba (2 at 3.50 and 2 at 3.52 Å)", "Co2": "2 N at 1.79 Å (178° apart), 2 Co at 2.65 Å and 6 Ba (2 at 3.24, 2 at 3.28 and 2 at 3.50 Å)", "N": "3 Co (2 at 1.79 and 1 at 1.87 Å) and 3 Ba (1 at 2.79, 1 at 2.82 and 1 at 2.94 Å) [NCo₃Ba₃ octahedron, angles 85 to 94°]"}, "shortest_distances_of_other_pairs_Å": {"Ba–Ba": 3.8}, "lowest_mixture_of_other_formulas": [{"formula": "BaCoN", "space_group": "Pnma", "share_of_atoms": 0.857, "formation_energy_eV_per_atom": -0.553, "structure_is_from": "the Materials Project"}, {"formula": "Co", "share_of_atoms": 0.143}], "energy_above_that_mixture_meV_per_atom": 89}, "structure": {"cell": {"a": 7.148, "b": 10.497, "c": 7.323}, "sites": [["Ba", "8f", 0, 0.1703, 0.4115], ["Co", "4a", 0, 0, 0], ["Co", "8e", 0.25, 0.4337, 0.25], ["N", "8f", 0, 0.0693, 0.764]], "relaxed_in": "r²SCAN", "before_relaxation": {"source": "a guess, made by putting other elements into another crystal's structure, and relaxing or resizing it with learned potentials", "space_group": "Cmce", "cell": {"a": 6.974, "b": 10.388, "c": 7.356}, "sites": [["Ba", "8f", 0, 0.171, 0.4135], ["Co", "4a", 0, 0, 0], ["Co", "8e", 0.25, 0.4332, 0.25], ["N", "8f", 0, 0.0694, 0.7643]]}}, "notes_on_the_results": {"notes": ["Through its 3 N, Ba shares an edge with 1 Ba, and corners with 4 Ba (Ba–N–Ba 89 to 174°). That count leaves out Co.", "The relaxed crystal is itself among the listed phases, one built by analogy with a form of Ba₂Ni₃N₂.", "In its magnetic order, a distortion strains the crystal by up to 0.9% and shifts atoms by up to 0.09 Å, which is averaged out in the structure that is given.", "Calculated moments can open a gap as narrow as this crystal's in one that is really a metal, as r²SCAN's do in TaSe₂, though a real gap may also be wider."]}, "run_times": {"relaxation_and_ground_state": ["The learned potential PET-OMat, first guess at the structure, which DFT may not use (14 atoms): 6 s on 4 vCPUs (AMD EPYC).", "r²SCAN single point, 2 runs (14 atoms): 17 s (180 k-points, light settings) and 28 s (48 k-points, spin-polarised) on 4 vCPUs (AMD EPYC).", "r²SCAN single point, 23 runs (spin-polarised): from 10 s (14 atoms, 180 k-points, light settings) to 81 s (28 atoms, 96 k-points, light settings) on 16 vCPUs (AMD EPYC), summing to 12 min.", "r²SCAN relaxation, 3 runs (spin-polarised): from 31 s (14 atoms, 144 k-points, 6 steps) to 59 s (28 atoms, 45 k-points, 6 steps) on 16 vCPUs (AMD EPYC), summing to 2.0 min.", "r²SCAN single point with band energies, 2 runs (28 atoms, 84 k-points, spin-polarised): 65 s (bands at 31 k-points) and 2.3 min (bands at 169 k-points) on 16 vCPUs (AMD EPYC).", "Together these used 4.6 vCPU-hours."]}}